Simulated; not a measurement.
{"material": "amorphous Al₇₆B₂₄ oxide", "family": "silicate glasses and oxynitrides", "design": {"base": "Al", "second": "B", "second_percent": 24, "third": null, "third_percent": 0, "fourth": null, "fourth_percent": 0, "nitrogen": 0}, "nominal_atomic_percent": {"Al": 30.4, "B": 9.6, "O": 60.0}, "method": "One cell of this glass, which learned potentials quenched from the melt and DFT then relaxed. One cell's values scatter about the glass's. Springs kept the hot anions from pairing. So fast a quench leaves more disorder than a real glass has, and the composition may really crystallise or unmix. VASP then calculated the cells in r²SCAN+rVV10 at one k-point, without spin. A cell counts as relaxed if no force is over 0.15 eV/Å. A learned potential proposes how the ions follow a strain or a field, and directions in which it slides are pinned. That can leave one cell's modulus a fifth too high. The moduli are Voigt's averages, an upper bound. Neighbours are counted within 1.32 times the cation's usual distance to its three nearest anions, and their means are over the cations. The mean bond length averages each kind of bond's median. The formation energy is from the elements' crystals and molecules, whose runs had their own cutoff and k-meshes, with no correction. The electrons' responses are plain r²SCAN's. The spectrum is of independent electrons on a finer mesh, with the empty bands raised by HSE06's shift. Tauc's line is fitted where α is 30,000 to 200,000 per cm, and no gap is given where it ends well below the cells' lowest transitions. The index is at 633 nm, from ε∞ in a finite field, with that spectrum's dispersion.", "check_against_measurements": {"summary": "Against measurements on dense films and bulk glasses of oxides and oxynitrides, this method's mean error, and its root-mean-square error in a change, were: density 1% low and 5% (45 cases); Young's modulus 18% low and 21% (29 cases); index 1% high and 3% (34 cases); dielectric constant κ 3% low and 37% (76 cases); Tauc gap 13% low and 23% (31 cases, and 1 with no value). Over amorphous materials of all sorts, they were 1% high and 2% for 50 bond lengths, and 1% high and 13% for 53 coordination numbers. No formation energy or thermal conductivity was compared.", "properties": {"density": {"bar": "met", "least_change_taken_as_resolved": "12%"}, "Young's modulus": {"bar": "missed, with an error in a change of 21% (23% among films), against a bar of 11% and 64% for predicting no change", "least_change_taken_as_resolved": "26%"}, "refractive index": {"bar": "missed, with an error in a change of 4.1% among films, against a bar of 3.5% and 19% for predicting no change", "least_change_taken_as_resolved": "7%"}, "dielectric constant κ": {"bar": "missed, with an error in a change of 37% (45% among films), against a bar of 15% and 90% for predicting no change", "least_change_taken_as_resolved": "45%"}, "Tauc gap": {"bar": "missed, with an error in a change of 23%, against a bar of 9% and 39% for predicting no change", "least_change_taken_as_resolved": "26%"}, "mean bond length": {"bar": "missed, with an error in a change of 2.7% among films, against a bar of 2% and 22% for predicting no change", "least_change_taken_as_resolved": "4%"}, "mean coordination number": {"bar": "missed, with an error in a change of 13% (15% among films), against a bar of 10% and 69% for predicting no change", "least_change_taken_as_resolved": "17%"}}}, "atoms_in_the_cell": {"Al": 30, "B": 10, "O": 60}, "density_g_per_cm3": 2.848, "youngs_modulus_gpa": 128.98, "mean_coordination": 4.2, "mean_bond_length_angstrom": 1.722, "formation_energy_ev_per_atom": -3.038, "bulk_modulus_gpa": 90.357, "shear_modulus_gpa": 51.098, "failures": [], "structure_from_the_learned_potential": {"cubic_cell_side_angstrom": 10.322, "positions_angstrom": {"Al": [[6.122, 5.86, 5.607], [7.925, 4.737, 3.198], [9.209, 8.394, 6.916], [6.613, 9.125, 8.122], [9.015, 5.332, 6.423], [2.662, 6.027, 10.003], [3.77, 3.766, 3.114], [7.693, 9.683, 3.178], [6.862, 7.197, 2.669], [1.461, 2.303, 2.809], [0.769, 6.815, 4.899], [3.632, 8.754, 9.131], [10.039, 5.526, 9.702], [3.583, 6.142, 5.285], [2.716, 2.308, 5.771], [6.409, 2.31, 1.794], [0.615, 8.487, 9.877], [7.407, 4.803, 0.309], [2.568, 6.718, 2.57], [1.236, 9.703, 7.41], [4.162, 4.139, 7.689], [9.332, 2.785, 1.26], [0.191, 0.071, 2.273], [9.947, 7.424, 2.018], [0.32, 0.474, 4.889], [5.772, 1.739, 7.09], [5.273, 6.508, 9.353], [5.867, 10.08, 0.762], [3.92, 10.296, 6.439], [1.105, 3.694, 7.99]], "B": [[7.727, 6.299, 8.137], [5.251, 2.771, 9.902], [3.082, 2.51, 0.495], [8.036, 0.811, 9.651], [8.039, 0.821, 7.205], [0.165, 4.822, 3.274], [5.317, 8.533, 4.762], [9.645, 3.282, 5.553], [1.44, 1.253, 9.525], [4.524, 8.033, 1.271]], "O": [[3.502, 5.498, 3.62], [10.096, 2.114, 5.172], [9.062, 5.758, 8.234], [1.943, 0.768, 6.179], [7.954, 9.793, 6.895], [4.285, 9.301, 0.359], [7.945, 3.165, 2.354], [0.844, 2.316, 8.952], [2.252, 7.753, 9.633], [5.216, 8.038, 8.532], [6.509, 8.585, 4.062], [0.309, 1.604, 1.467], [1.071, 10.299, 9.157], [4.677, 4.922, 6.118], [2.016, 5.734, 1.268], [4.52, 9.549, 5.011], [2.601, 3.518, 7.085], [2.988, 9.361, 7.615], [1.285, 5.082, 9.059], [1.015, 7.47, 3.25], [0.283, 9.049, 1.233], [9.993, 6.998, 0.256], [2.577, 2.915, 4.168], [0.838, 5.108, 4.395], [8.379, 8.134, 2.516], [5.965, 8.259, 1.496], [8.268, 1.55, 0.408], [7.152, 9.994, 9.697], [1.389, 0.619, 3.473], [7.393, 1.763, 6.486], [2.209, 6.955, 5.823], [2.533, 1.356, 0.021], [0.255, 3.63, 2.625], [9.102, 4.245, 0.161], [5.39, 2.946, 8.326], [7.16, 5.703, 1.741], [9.274, 0.026, 3.593], [9.484, 5.675, 2.8], [3.954, 5.54, 8.705], [5.037, 7.264, 5.352], [6.241, 3.56, 0.246], [9.557, 6.929, 5.828], [8.572, 1.154, 8.43], [0.091, 9.462, 6.001], [3.726, 7.988, 2.406], [0.111, 8.394, 8.173], [6.664, 0.472, 2.242], [8.703, 4.154, 4.984], [7.742, 7.702, 7.882], [5.438, 0.069, 7.564], [5.338, 3.163, 2.898], [4.342, 1.745, 6.09], [3.887, 3.292, 10.049], [6.911, 5.895, 9.282], [7.268, 5.605, 6.871], [4.368, 6.785, 0.464], [6.904, 5.902, 4.082], [2.808, 2.909, 1.772], [5.403, 1.502, 0.299], [10.129, 3.915, 6.75]]}}, "structure_relaxed_by_dft": {"cubic_cell_side_angstrom": 10.306, "positions_angstrom": {"Al": [[6.099, 5.839, 5.606], [7.904, 4.726, 3.2], [9.192, 8.374, 6.9], [6.605, 9.117, 8.108], [8.991, 5.315, 6.416], [2.656, 6.014, 9.986], [3.772, 3.776, 3.104], [7.684, 9.668, 3.184], [6.847, 7.185, 2.672], [1.481, 2.296, 2.792], [0.759, 6.81, 4.901], [3.624, 8.74, 9.127], [10.026, 5.517, 9.689], [3.565, 6.136, 5.294], [2.711, 2.311, 5.753], [6.409, 2.3, 1.803], [0.605, 8.47, 9.863], [7.401, 4.796, 0.312], [2.557, 6.711, 2.569], [1.233, 9.668, 7.401], [4.149, 4.119, 7.693], [9.337, 2.78, 1.259], [0.206, 0.068, 2.265], [9.924, 7.404, 2.019], [0.337, 0.466, 4.88], [5.776, 1.744, 7.04], [5.264, 6.501, 9.339], [5.857, 10.066, 0.769], [3.899, 10.293, 6.428], [1.093, 3.686, 7.978]], "B": [[7.712, 6.286, 8.129], [5.263, 2.764, 9.878], [3.095, 2.503, 0.475], [8.024, 0.817, 9.64], [8.034, 0.837, 7.172], [0.166, 4.808, 3.273], [5.293, 8.525, 4.761], [9.622, 3.263, 5.546], [1.425, 1.249, 9.509], [4.509, 8.031, 1.281]], "O": [[3.495, 5.503, 3.62], [10.096, 2.098, 5.176], [9.051, 5.748, 8.223], [1.959, 0.758, 6.164], [7.967, 9.783, 6.893], [4.269, 9.3, 0.365], [7.945, 3.159, 2.349], [0.827, 2.32, 8.952], [2.243, 7.738, 9.621], [5.209, 8.036, 8.529], [6.497, 8.585, 4.072], [0.337, 1.596, 1.444], [1.044, 10.282, 9.141], [4.653, 4.904, 6.116], [2.014, 5.718, 1.269], [4.469, 9.523, 4.999], [2.59, 3.498, 7.083], [2.986, 9.36, 7.622], [1.286, 5.077, 9.043], [1.006, 7.455, 3.25], [0.287, 9.027, 1.232], [9.963, 6.986, 0.257], [2.579, 2.927, 4.153], [0.83, 5.102, 4.401], [8.365, 8.12, 2.522], [5.954, 8.255, 1.503], [8.276, 1.537, 0.423], [7.139, 9.982, 9.68], [1.405, 0.615, 3.463], [7.393, 1.761, 6.418], [2.191, 6.949, 5.838], [2.548, 1.352, 10.293], [0.263, 3.613, 2.623], [9.094, 4.236, 0.162], [5.4, 2.932, 8.3], [7.146, 5.696, 1.742], [9.272, 0.024, 3.586], [9.466, 5.662, 2.793], [3.946, 5.535, 8.689], [5.022, 7.246, 5.35], [6.249, 3.547, 0.244], [9.525, 6.915, 5.811], [8.52, 1.201, 8.411], [0.1, 9.439, 5.989], [3.704, 7.991, 2.413], [0.106, 8.365, 8.159], [6.656, 0.477, 2.25], [8.679, 4.136, 4.973], [7.721, 7.69, 7.858], [5.444, 0.072, 7.519], [5.348, 3.182, 2.9], [4.338, 1.756, 6.061], [3.891, 3.297, 10.009], [6.899, 5.89, 9.278], [7.246, 5.58, 6.866], [4.355, 6.779, 0.465], [6.889, 5.898, 4.084], [2.828, 2.9, 1.758], [5.394, 1.497, 0.308], [10.103, 3.905, 6.745]]}}, "run_times": ["melt and quench on the learned potential PET-MAD-S 1.6 (with VASP's single points, to correct its pressure), 4 runs (100 atoms): 2,738 to 7,703 s each on 4 vCPUs (AMD EPYC, Intel Xeon).", "r²SCAN+rVV10 relaxation in VASP, 6 runs (100 atoms): 159 to 470 s each on 16 vCPUs (AMD EPYC, Intel Xeon).", "r²SCAN response to a field in VASP, 4 runs (100 atoms): 382 to 1,039 s each on 16 vCPUs (AMD EPYC, Intel Xeon).", "r²SCAN+rVV10 force constants in VASP, 4 runs (100 atoms): 340 to 530 s each on 16 vCPUs (AMD EPYC, Intel Xeon).", "r²SCAN+rVV10 elastic constants in VASP, 6 runs (100 atoms): 475 to 776 s each on 16 vCPUs (AMD EPYC, Intel Xeon).", "HSE06 levels in VASP, 4 runs (100 atoms): 84 to 142 s each on 16 vCPUs (AMD EPYC, Intel Xeon).", "r²SCAN optical spectrum in VASP, 4 runs (100 atoms): 263 to 545 s each on 16 vCPUs (AMD EPYC, Intel Xeon).", "melt and quench on the learned potential PET-MAD-S 1.6, 2 runs (100 atoms): 7,565 to 7,659 s each on 4 vCPUs (AMD EPYC)."]}